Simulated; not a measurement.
{"molecule": "Pt(CO)3(NMe3)", "what": "The cross section and rate for the ionisation of tricarbonyl(trimethylamine)platinum by electrons, with its polarisability, in the gas", "formula": "C6H9NO3Pt", "ligands": {"CO": "carbonyl", "NMe3": "trimethylamine"}, "about": "Each species is calculated as one molecule in vacuum, in its lowest form found. Molecules are chosen to fill series, and some have never been made.", "series": ["The ions of M(CO)3(NMe3), in the gas", "The ions of Pt(CO)3L (L neutral), in the gas"], "method": {"structure": "The lowest form found of the neutral, a singlet, from starts that the learned potential OrbMol-v2 proposed. It was relaxed in ωB97X-D3(BJ), in PySCF.", "cross_section": "The binary-encounter-Bethe (BEB) model of Kim and Rudd (Phys. Rev. A 50, 3954), a formula with no fitted constant, on the binding and kinetic energies of Hartree–Fock orbitals from PySCF 2.15.1. Those are in def2-TZVP. The level with the largest share (99%) of the orbital that ωB97X-D3(BJ)'s ion lacks is moved to ωB97M-V's vertical ionisation energy, as is any that lies above that, and the others keep Hartree–Fock's energies, which are often too deep. The rates depend strongly on those levels, so they're rougher than the peak. It's the total over all the ions that a collision gives, but leaves out excitation followed by autoionisation. Orbitals of like energies are listed together. Atoms beyond Ne have that basis uncontracted, and SBKJC core potentials, after Huo and Kim (Chem. Phys. Lett. 319, 576). Ionisation from those cores is left out.", "on_G₀W₀'s_levels": "The same sum, on ωB97X-D3(BJ)'s orbitals in that basis, with their binding energies from PySCF's G₀W₀ (density-fitted, by analytic continuation), and with no level moved. Each estimates a band of the photoelectron spectrum, without spin–orbit coupling, though beyond about 20 eV a real band often breaks up into satellites. Levels that DFT puts deeper than 40 eV only keep DFT's energies, and are marked so. A level's make-up is Löwdin's, in the free atoms' orbitals.", "dipole_and_polarisability": "ωB97M-V without its VV10 term, in PySCF, with all electrons in x2c-TZVPPall and diffuse functions. The polarisability is the electronic part alone, from the dipole in small static fields."}, "checks_against_measurements": ["On 1 measured peak cross section of a transition metal's compound, BEB on Hartree–Fock's levels is off by 0.30 Å² (2.0%), but that is too few to judge. BEB on G₀W₀'s levels is off by 9.7%.", "The rates, and the cross sections away from the peak, aren't checked.", "On 23 measured first photoelectron bands of transition metals' compounds (mostly closed shells), G₀W₀ is off by a mean of 0.25 eV (2.6%) and at most 0.7 eV, which passes the limit of 5% that was set beforehand. Their deeper levels aren't checked.", "On 16 measured polarisabilities (of hydrides, halides, three metallocenes and OsO4), ωB97M-V is off by a mean of 0.31 Å³ (3.6%), which passes the limit of 6% that was set beforehand, as do its trends. It had no case like this one, so this counts as unchecked."], "vertical_ionisation_energy_eV": {"ωB97M-V": 7.95, "PBE0-D3(BJ)": 7.86, "r²SCAN-D4": 7.8, "B2GP-PLYP-D3(BJ)": 8.06}, "Hartree–Fock_orbitals_[binding_eV,kinetic_eV,electrons]": [[9.1, 54.9, 2, "moved to the ionisation energy"], [9.4, 52.9, 4], [11.8, 60.9, 4], [12.2, 43.9, 2], [14.3, 35.6, 4], [14.7, 29.4, 2], [15.5, 28.1, 4], [17.2, 52.3, 12], [17.8, 32.6, 4], [18.2, 51.3, 4], [18.3, 30.5, 2], [19.1, 48.7, 2], [21.8, 68.4, 4], [22.2, 60.2, 2], [22.7, 38.2, 2], [26.5, 36.8, 4], [34.2, 46.3, 2], [40.8, 77.5, 6], [70.9, 63.7, 6], [120.8, 49.0, 2], [308.2, 436.1, 12], [424.3, 601.9, 2], [561.8, 794.4, 6]], "BEB_cross_section_Å²": {"8 eV": 0.00675, "10 eV": 0.451, "12 eV": 1.23, "15 eV": 2.86, "20 eV": 6.88, "30 eV": 14.4, "50 eV": 21.4, "70 eV": 23.4, "100 eV": 23.5, "200 eV": 19.5, "500 eV": 11.9, "1000 eV": 7.33}, "its_peak": {"eV": 85, "Å²": 23.7}, "BEB_rate_coefficient_for_Maxwellian_electrons_m³_per_s": {"kT = 2 eV": {"value": 6.7e-16, "with_the_methods'_highest_and_lowest_ionisation_energies": [6.5e-16, 7.1e-16]}, "kT = 3 eV": {"value": 4.5e-15, "with_the_methods'_highest_and_lowest_ionisation_energies": [4.4e-15, 4.7e-15]}, "kT = 5 eV": {"value": 2.7e-14, "with_the_methods'_highest_and_lowest_ionisation_energies": [2.7e-14, 2.8e-14]}, "kT = 10 eV": {"value": 1.5e-13, "with_the_methods'_highest_and_lowest_ionisation_energies": [1.5e-13, 1.5e-13]}}, "on_G₀W₀'s_levels": {"G₀W₀_levels_[binding_eV,kinetic_eV,electrons,make-up]": [[7.9, 54.7, 2, "38% Pt 5d, 30% N 2p"], [8.5, 54.1, 4, "48% Pt 5d"], [10.1, 61.3, 4, "84% Pt 5d"], [10.8, 44.9, 2, "36% Pt 5d, 29% N 2p"], [13.5, 36.0, 4, "51% C 2p, 30% H 1s"], [13.9, 30.2, 2, "57% C 2p, 41% H 1s"], [14.6, 29.0, 4, "59% C 2p, 35% H 1s"], [15.5, 53.3, 12, "62% O 2p, 30% C 2p"], [15.8, 53.5, 4, "33% O 2p, 24% Pt 5d"], [16.3, 46.3, 2, "30% C 2p, 26% O 2p"], [16.6, 33.5, 4, "48% C 2p, 21% H 1s"], [16.9, 39.3, 2, "36% C 2p, 22% O 2p"], [18.7, 67.1, 4, "44% O 2p, 25% C 2s"], [19.0, 54.8, 2, "31% C 2s, 25% O 2p"], [20.4, 39.2, 2, "36% H 1s, 23% C 2s"], [23.5, 37.9, 4, "47% C 2s, 30% H 1s"], [29.2, 47.2, 2, "43% N 2s, 26% C 2s"], [34.5, 78.7, 6, "58% O 2s"], [63.5, 64.4, 6, "98% Pt 5p", "DFT's"], [109.4, 50.2, 2, "96% Pt 5s", "DFT's"], [281.8, 435.5, 12, "99% C 1s", "DFT's"], [393.4, 601.5, 2, "100% N 1s", "DFT's"], [525.0, 793.7, 6, "100% O 1s", "DFT's"]], "BEB_cross_section_Å²": {"8 eV": 0.0102, "10 eV": 0.76, "12 eV": 2.05, "15 eV": 4.18, "20 eV": 9.65, "30 eV": 18.3, "50 eV": 25.7, "70 eV": 27.7, "100 eV": 27.4, "200 eV": 22.4, "500 eV": 13.5, "1000 eV": 8.3}, "its_peak": {"eV": 80, "Å²": 27.8}, "BEB_rate_coefficient_for_Maxwellian_electrons_m³_per_s": {"kT = 2 eV": 1e-15, "kT = 3 eV": 6.7e-15, "kT = 5 eV": 3.8e-14, "kT = 10 eV": 1.9e-13}, "agreement": "Its first level, at 7.93 eV, is 1% below ωB97M-V's vertical ionisation energy without its spin–orbit shift. Its peak is 17% above that on Hartree–Fock's levels, and its rate at kT = 3 eV is 48% above theirs."}, "in_ωB97M-V": {"dipole_moment_D": 4.09, "mean_polarisability_Å³": 19.6}, "atoms_in_ωB97X-D3(BJ)_Å": "Pt 0.000 0.000 0.000; C -1.278 -0.849 -1.184; O -2.032 -1.291 -1.920; C -0.688 1.397 1.154; O -1.100 2.259 1.781; C 1.789 0.249 -0.703; O 2.820 0.437 -1.159; C 1.260 -1.288 2.727; N 0.414 -1.818 1.656; C -0.873 -2.261 2.196; C 1.088 -2.925 0.975; H 0.754 -0.443 3.215; H 1.480 -2.061 3.491; H 2.207 -0.925 2.305; H -1.508 -2.634 1.380; H -0.743 -3.068 2.945; H -1.386 -1.413 2.672; H 0.460 -3.290 0.151; H 2.041 -2.575 0.553; H 1.293 -3.765 1.670", "run_times": ["ωB97X-D3(BJ) relaxations of a neutral species, with its vibrations, and its single points in four functionals and with spin–orbit coupling, and its ions at that structure, its Hartree–Fock orbitals and its dipole in small fields, in PySCF (20 atoms): 1,392 s on 16 vCPUs (AMD EPYC).", "ωB97X-D3(BJ) single points of a neutral and its cation, with the neutral's Hartree–Fock orbitals and G0W0 levels, in PySCF (20 atoms): 177 s on 16 vCPUs (AMD EPYC)."]}